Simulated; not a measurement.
{"formula": "Mg2ZnWN4", "space_group": "I-42m", "property": "electronic permittivity and Born charges", "method": {"name": "HSE06 perturbation theory, with the ions held, on the structure from r²SCAN", "program": "dft", "known_error": "In our tests of HSE06 on 19 crystals without moments, the electronic permittivity was typically 2% from the measured one, and at worst 35% too low."}, "notes": ["The indices and the reflectance, at normal incidence, hold well below the gap and above the vibrations, and the polarisability is by Clausius and Mossotti's relation. A single permittivity is a mean over directions, and the single index and the reflectance follow from the mean electronic permittivity. The principal indices are listed lowest first, and the birefringence is their spread.", "Tensors have x along a and y in the plane of a and b, and a Born tensor is that of the atom at its site's listed position, with a row for each direction of the field.", "The structure's stability wasn't tested in HSE06.", "The values leave out spin–orbit coupling.", "The remaining notes are on the crystal's structure and ground state.", "The gap in r²SCAN is typically 20 to 30% too narrow, by our tests."], "structure": {"cell": {"a": 4.647, "c": 9.357}, "sites": [["Mg", "4d", 0, 0.5, 0.25], ["Zn", "2a", 0, 0, 0], ["W", "2b", 0, 0, 0.5], ["N", "8i", 0.2319, 0.2319, 0.3842]], "relaxed_in": "r²SCAN", "starting_structure": "a calculated one from the Alexandria database"}, "values": {"electronic_permittivity": 4.97, "refractive_index": 2.23, "principal_refractive_indices": [2.117, 2.283, 2.283], "birefringence": 0.166, "reflectance_below_the_gap": 0.145, "electronic_polarisability_Å3_per_formula_unit": 13.7, "electronic_permittivity_tensor": [[5.21, 0, 0], [0, 5.21, 0], [0, 0, 4.48]], "born_charges_e": [{"site": "Mg", "mean": 2.12, "tensor": [[1.84, 0.36, 0], [-0.36, 1.84, 0], [0, 0, 2.67]]}, {"site": "Zn", "mean": 2.19, "tensor": [[2.81, 0, 0], [0, 2.81, 0], [0, 0, 0.96]]}, {"site": "W", "mean": 3.55, "tensor": [[3.88, 0, 0], [0, 3.88, 0], [0, 0, 2.89]]}, {"site": "N", "mean": -2.5, "tensor": [[-2.59, -1.04, 0.94], [-1.04, -2.59, 0.94], [0.67, 0.67, -2.3]]}]}, "ground_state": {"method": "r²SCAN", "program": "dft", "energy_above_hull_meV_per_atom": 32, "magnetic_order": "none"}, "run_times": {"this_property": ["HSE06 single point (8 atoms, 75 k-points): 9 s on 16 vCPUs (AMD EPYC).", "HSE06 DFPT permittivity and Born charges with their ground state (8 atoms, 75 k-points, further k-points of its own for the field's response): 28 s on 16 vCPUs (AMD EPYC).", "Together these used 9.9 vCPU-minutes."]}}